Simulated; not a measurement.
{"formula": "Ba2Ru7O18", "space_group": "P-1", "property": "a calculation that gave no result", "of": {"calculation": "the dielectric response"}, "method": {"name": "the dielectric response, for the crystal as relaxed in r²SCAN", "program": "dft"}, "notes": ["Perturbation theory here doesn't take r²SCAN with spin. So this calculation moves atoms for the vibrations and the Born charges, and takes the electronic permittivity from HSE06, or failing that from PBEsol. It also repeats the whole in PBEsol, for comparison. But where the gap on the k-mesh is under 0.3 eV, it first relaxes the crystal again, with a U or in PBEsol, and in PBEsol perturbation theory gives everything.", "The remaining notes are on the crystal's structure and ground state.", "A non-collinear magnetic order, of which none was calculated, may be lower.", "r²SCAN can choose the wrong magnetic order, or give one to a crystal that really has none."], "caution": "The crystal's structure or ground state is in some doubt; see the notes after the results.", "structure": {"cell": {"a": 6.775, "b": 7.16, "c": 7.507, "alpha": 93.48, "beta": 94.39, "gamma": 115.28}, "sites": [["Ba", "2i", 0.3193, 0.691, 0.1255], ["Ru", "1a", 0, 0, 0], ["Ru", "2i", 0.176, 0.3841, 0.6998], ["Ru", "2i", 0.1973, 0.8772, 0.6823], ["Ru", "2i", 0.3917, 0.2775, 0.3822], ["O", "2i", 0.0849, 0.2675, 0.9146], ["O", "2i", 0.0868, 0.7688, 0.4459], ["O", "2i", 0.1, 0.1297, 0.2529], ["O", "2i", 0.0999, 0.6011, 0.7702], ["O", "2i", 0.2727, 0.9943, 0.9276], ["O", "2i", 0.2902, 0.1738, 0.612], ["O", "2i", 0.3169, 0.512, 0.4854], ["O", "2i", 0.4801, 0.5605, 0.81], ["O", "2i", 0.4927, 0.9129, 0.6673]], "relaxed_in": "r²SCAN", "starting_structure": "a calculated one from the Materials Project"}, "ground_state": {"method": "r²SCAN", "program": "dft", "energy_above_hull_meV_per_atom": 0, "magnetic_order": "antiferromagnetic"}, "notes_on_the_results": {"notes": ["It was stopped before it finished.", "The remaining notes are on the crystal's structure and ground state.", "Against the structure on which the magnetic orders were first compared, the lowest one's relaxation shifts atoms by up to 0.07 Å.", "Without a U, the gap in r²SCAN of a compound with moments on an open d shell can be several times too narrow.", "The ground state leaves out spin–orbit coupling, which is strong on Ru, and can change or remove the moments, and with them the order and any gap."]}, "run_times": {"this_calculation": ["PBEsol+U single point, 4 runs (54 atoms, spin-polarised): from 22 s (18 k-points) to 3.3 min (72 k-points) on 16 vCPUs, summing to 6.5 min.", "PBEsol+U search for the lowest filling of the orbitals (54 atoms, 6 k-points, spin-polarised, light settings): 3.1 min on 4 vCPUs (AMD EPYC).", "PBEsol+U relaxation (54 atoms, 36 k-points, spin-polarised, 7 steps): 4.4 min on 16 vCPUs (AMD EPYC).", "PBEsol+U single point with band energies, 2 runs (54 atoms, 72 k-points, spin-polarised): 1.9 min (bands at 52 k-points) and 11 min (bands at 156 k-points) on 16 vCPUs (AMD EPYC).", "PBEsol+U DFPT Γ-point phonons, permittivity and Born charges with their ground state, unfinished (54 atoms, 72 k-points, spin-polarised): 20 h on 32 vCPUs (AMD EPYC).", "Together these used 647 vCPU-hours."]}}